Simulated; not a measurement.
{"formula": "Fe4O3F5", "space_group": "Pc", "property": "band gap", "method": {"name": "HSE06, without phonons or spin–orbit coupling", "program": "dft", "known_error": "In our tests on 44 magnetic insulators of 3d metals, HSE06 missed the measured gap, mostly an edge of absorption, by 0.7 eV on average, and was usually too wide."}, "notes": ["Coordinates of k are in the reciprocal axes of the conventional cell.", "The remaining notes are on the crystal's structure and ground state.", "r²SCAN+U can choose the wrong magnetic order, or give one to a crystal that really has none."], "caution": "The crystal's structure or ground state is in some doubt; see the notes after the results.", "structure": {"cell": {"a": 5.551, "b": 4.642, "c": 10.514, "beta": 96.69}, "sites": [["Fe", "2a", 0, 0.1926, 0], ["Fe", "2a", 0.2431, 0.2297, 0.7528], ["Fe", "2a", 0.4848, 0.2744, 0.5333], ["Fe", "2a", 0.7424, 0.2659, 0.2698], ["O", "2a", 0.2144, 0.0391, 0.5961], ["O", "2a", 0.5163, 0.4543, 0.7098], ["O", "2a", 0.969, 0.0338, 0.8345], ["F", "2a", 0.0084, 0.4558, 0.1853], ["F", "2a", 0.2599, 0.4401, 0.935], ["F", "2a", 0.4783, 0.0537, 0.3501], ["F", "2a", 0.7164, 0.0636, 0.0903], ["F", "2a", 0.7841, 0.4576, 0.4473]], "relaxed_in": "r²SCAN+U (U = 2.5 eV on Fe)", "starting_structure": "a calculated one from the Materials Project"}, "values": {"band_gap_eV": 1.59, "gap_type": "indirect", "valence_top_at": "zone-boundary point k = (0.5, 0.5, 0)", "conduction_bottom_at": "Γ", "least_direct_gap_eV": 1.62, "least_direct_gap_at": "zone-boundary point k = (0.5, 0.5, 0)", "sizes_of_the_largest_moments_within_atomic_spheres_μB": {"Fe": 3.93, "O": 0.15}}, "ground_state": {"method": "r²SCAN+U", "program": "dft", "energy_above_hull_meV_per_atom": 60, "band_gap_eV": 1.03, "magnetic_order": "antiferromagnetic"}, "notes_on_the_results": {"notes": ["The remaining notes are on the crystal's structure and ground state.", "Another structure of this formula, one from the Materials Project in space group Imm2, lies 23 meV per atom below the crystal."]}, "run_times": {"this_property": ["HSE06 single point with band energies (24 atoms, 24 k-points, bands at 4 k-points, spin-polarised): 1.7 min on 16 vCPUs (Intel Xeon)."]}}